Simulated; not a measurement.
{"material": "amorphous Hf₅₄Y₃₈Al₈ oxynitride with 19% N", "family": "amorphous high-κ oxides", "design": {"base": "Hf", "second": "Y", "second_percent": 38, "third": "Al", "third_percent": 8, "fourth": null, "fourth_percent": 0, "nitrogen": 19}, "nominal_atomic_percent": {"Al": 3.06, "Hf": 20.64, "N": 11.74, "O": 50.04, "Y": 14.52}, "method": "One cell of this glass, which learned potentials quenched from the melt and DFT then relaxed. One cell's values scatter about the glass's. Springs kept the hot anions from pairing. So fast a quench leaves more disorder than a real glass has, and the composition may really crystallise or unmix. VASP then calculated the cells in r²SCAN+rVV10 at one k-point, without spin. A learned potential proposes how the ions follow a strain or a field, and directions in which it slides are pinned. That can leave one cell's modulus a fifth too high. The moduli are Voigt's averages, an upper bound. Neighbours are counted within 1.32 times the cation's usual distance to its three nearest anions, and their means are over the cations. The mean bond length averages each kind of bond's median. The formation energy is from the elements' crystals and molecules, with no correction. The electrons' responses are plain r²SCAN's. The spectrum is of independent electrons on a finer mesh, with the empty bands raised by HSE06's shift. Tauc's line is fitted where α is 30,000 to 200,000 per cm, and no gap is given where it ends well below the cells' lowest transitions. The index is at 633 nm, from ε∞ in a finite field, with that spectrum's dispersion.", "check_against_measurements": {"summary": "Against measurements on dense films and bulk glasses of oxides and oxynitrides, this method's mean error, and its root-mean-square error in a change, were: density 1% low and 5% (45 cases); Young's modulus 18% low and 21% (29 cases); index 1% high and 3% (34 cases); dielectric constant κ 3% low and 37% (76 cases); Tauc gap 13% low and 23% (31 cases, and 1 with no value). Over amorphous materials of all sorts, they were 1% high and 2% for 50 bond lengths, and 1% high and 13% for 53 coordination numbers. No formation energy or thermal conductivity was compared.", "properties": {"density": {"bar": "met", "least_change_taken_as_resolved": "12%"}, "Young's modulus": {"bar": "missed, with an error in a change of 21% (23% among films), against a bar of 11% and 64% for predicting no change", "least_change_taken_as_resolved": "26%"}, "refractive index": {"bar": "missed, with an error in a change of 4.1% among films, against a bar of 3.5% and 19% for predicting no change", "least_change_taken_as_resolved": "7%"}, "dielectric constant κ": {"bar": "missed, with an error in a change of 37% (45% among films), against a bar of 15% and 90% for predicting no change", "least_change_taken_as_resolved": "57%"}, "Tauc gap": {"bar": "missed, with an error in a change of 23%, against a bar of 9% and 39% for predicting no change", "least_change_taken_as_resolved": "26%"}, "mean bond length": {"bar": "missed, with an error in a change of 2.7% among films, against a bar of 2% and 22% for predicting no change", "least_change_taken_as_resolved": "4%"}, "mean coordination number": {"bar": "missed, with an error in a change of 13% (15% among films), against a bar of 10% and 69% for predicting no change", "least_change_taken_as_resolved": "17%"}}}, "atoms_in_the_cell": {"Al": 3, "Hf": 21, "N": 12, "O": 51, "Y": 15}, "density_g_per_cm3": 7.699, "youngs_modulus_gpa": 155.981, "mean_coordination": 6.077, "mean_bond_length_angstrom": 2.195, "formation_energy_ev_per_atom": -3.352, "static_dielectric_constant": 22.53, "refractive_index": 2.173, "tauc_gap_ev": 4.156, "bulk_modulus_gpa": 130.868, "shear_modulus_gpa": 59.93, "electronic_dielectric_constant": 4.531, "hse06_gap_between_levels_at_gamma_ev": 4.308, "failures": [], "structure_from_the_learned_potential": {"cubic_cell_side_angstrom": 11.029, "positions_angstrom": {"Al": [[7.893, 8.773, 7.403], [2.906, 10.736, 1.547], [5.926, 8.858, 9.792]], "Hf": [[10.099, 7.134, 5.408], [0.678, 6.451, 8.453], [6.033, 4.034, 10.277], [1.076, 8.749, 0.298], [2.573, 7.109, 5.974], [9.392, 9.733, 9.834], [5.094, 6.436, 8.096], [6.241, 9.406, 2.259], [3.122, 9.338, 9.077], [2.552, 3.972, 8.628], [3.507, 3.186, 1.366], [8.603, 4.118, 1.272], [8.477, 6.253, 9.856], [3.535, 6.46, 0.061], [9.421, 0.606, 1.524], [2.679, 1.512, 6.438], [6.034, 5.862, 2.034], [3.124, 8.049, 2.873], [0.699, 9.885, 4.04], [0.765, 5.864, 2.985], [8.075, 4.805, 7.13]], "N": [[7.291, 5.631, 0.347], [2.505, 10.302, 10.859], [1.529, 2.326, 7.855], [4.595, 4.918, 0.852], [10.214, 5.418, 1.792], [6.89, 5.469, 8.653], [4.536, 7.665, 9.721], [2.08, 5.527, 7.232], [1.976, 7.136, 1.395], [1.314, 8.317, 9.332], [10.785, 7.829, 3.589], [10.436, 0.213, 8.962]], "O": [[0.166, 5.463, 4.897], [4.531, 0.67, 5.816], [6.275, 0.463, 1.994], [9.114, 3.176, 7.379], [2.81, 1.335, 2.11], [7.475, 2.803, 0.169], [1.994, 5.703, 10.055], [6.686, 2.335, 8.928], [7.245, 10.418, 6.925], [4.074, 2.997, 7.035], [2.265, 3.027, 10.581], [2.142, 3.069, 5.155], [6.634, 3.872, 6.001], [6.059, 9.359, 4.437], [8.413, 8.296, 5.663], [9.575, 8.887, 7.975], [6.249, 9.543, 0.298], [5.336, 5.771, 3.863], [10.418, 9.846, 0.638], [2.404, 10.809, 7.874], [2.699, 6.327, 4.042], [10.575, 2.033, 0.2], [1.745, 9.573, 2.243], [9.658, 6.101, 7.866], [0.416, 4.404, 8.847], [3.571, 8.338, 7.239], [9.814, 7.613, 10.69], [2.438, 8.83, 4.689], [7.412, 4.51, 2.812], [7.24, 7.523, 2.699], [1.623, 0.446, 4.981], [4.391, 4.818, 9.171], [4.486, 3.064, 3.212], [0.64, 7.72, 6.613], [10.315, 2.736, 4.84], [4.2, 9.989, 2.541], [8.347, 0.256, 10.704], [1.681, 4.043, 2.18], [7.06, 1.366, 4.787], [4.526, 6.199, 6.181], [10.886, 0.318, 2.864], [10.301, 10.133, 5.406], [8.358, 9.988, 2.534], [4.763, 7.578, 1.742], [4.806, 2.425, 0.003], [7.571, 8.459, 9.275], [9.36, 4.46, 10.271], [6.335, 7.847, 7.096], [5.142, 10.211, 8.906], [8.488, 5.709, 5.359], [9.001, 2.349, 2.405]], "Y": [[5.131, 9.738, 6.512], [6.196, 0.801, 10.814], [9.052, 2.183, 9.448], [0.905, 2.188, 3.546], [5.029, 1.024, 3.612], [8.246, 3.182, 4.366], [0.232, 3.749, 6.52], [0.468, 4.271, 0.073], [6.114, 1.949, 6.886], [6.63, 7.063, 4.959], [9.283, 7.755, 1.911], [8.188, 10.44, 4.851], [4.089, 4.34, 5.015], [0.291, 10.005, 7.331], [1.279, 1.104, 9.792]]}}, "structure_relaxed_by_dft": {"cubic_cell_side_angstrom": 10.985, "positions_angstrom": {"Al": [[7.873, 8.747, 7.362], [2.892, 10.679, 1.557], [5.93, 8.828, 9.744]], "Hf": [[10.043, 7.104, 5.423], [0.671, 6.44, 8.421], [5.999, 4.033, 10.238], [1.058, 8.678, 0.295], [2.56, 7.079, 5.938], [9.368, 9.684, 9.79], [5.016, 6.449, 8.047], [6.221, 9.37, 2.245], [3.134, 9.323, 9.059], [2.542, 3.955, 8.605], [3.495, 3.17, 1.37], [8.569, 4.089, 1.26], [8.442, 6.24, 9.789], [3.544, 6.416, 0.051], [9.368, 0.587, 1.513], [2.67, 1.516, 6.431], [6.027, 5.845, 2.02], [3.132, 7.99, 2.858], [0.711, 9.842, 4.017], [0.763, 5.831, 3.001], [7.999, 4.786, 7.077]], "N": [[7.274, 5.62, 0.33], [2.497, 10.26, 10.823], [1.493, 2.302, 7.848], [4.596, 4.879, 0.846], [10.16, 5.404, 1.794], [6.835, 5.437, 8.614], [4.519, 7.665, 9.702], [2.095, 5.51, 7.22], [1.975, 7.076, 1.392], [1.309, 8.331, 9.269], [10.756, 7.784, 3.581], [10.402, 0.214, 8.925]], "O": [[0.16, 5.443, 4.913], [4.524, 0.696, 5.797], [6.263, 0.464, 1.974], [9.017, 3.137, 7.317], [2.795, 1.319, 2.128], [7.433, 2.792, 0.16], [1.944, 5.721, 10.017], [6.655, 2.312, 8.895], [7.213, 10.388, 6.902], [4.04, 2.997, 7.088], [2.254, 3.044, 10.553], [2.142, 3.06, 5.139], [6.54, 3.878, 5.943], [6.016, 9.327, 4.419], [8.355, 8.266, 5.631], [9.557, 8.849, 7.922], [6.27, 9.485, 0.292], [5.268, 5.779, 3.821], [10.367, 9.796, 0.641], [2.468, 10.76, 7.792], [2.676, 6.286, 4.026], [10.532, 2.039, 0.208], [1.74, 9.501, 2.228], [9.602, 6.062, 7.761], [0.402, 4.39, 8.802], [3.598, 8.243, 7.25], [9.85, 7.556, 10.61], [2.473, 8.806, 4.684], [7.363, 4.485, 2.794], [7.209, 7.497, 2.701], [1.605, 0.434, 4.991], [4.337, 4.881, 9.186], [4.482, 3.05, 3.204], [0.652, 7.692, 6.6], [10.271, 2.712, 4.823], [4.191, 9.946, 2.533], [8.32, 0.253, 10.652], [1.671, 4.019, 2.175], [7.038, 1.366, 4.769], [4.518, 6.199, 6.118], [10.846, 0.309, 2.847], [10.26, 10.047, 5.384], [8.324, 9.948, 2.537], [4.74, 7.546, 1.69], [4.764, 2.405, 10.966], [7.576, 8.401, 9.243], [9.317, 4.44, 10.224], [6.317, 7.821, 7.097], [5.158, 10.198, 8.88], [8.429, 5.683, 5.302], [8.956, 2.329, 2.4]], "Y": [[5.088, 9.708, 6.483], [6.155, 0.793, 10.737], [9.01, 2.179, 9.4], [0.907, 2.174, 3.528], [5.004, 1.007, 3.594], [8.212, 3.183, 4.343], [0.216, 3.725, 6.504], [0.456, 4.284, 0.078], [6.109, 1.929, 6.864], [6.573, 7.041, 4.943], [9.241, 7.684, 1.9], [8.166, 10.408, 4.823], [4.111, 4.312, 5.009], [0.334, 9.983, 7.292], [1.27, 1.113, 9.805]]}}, "run_times": ["melt and quench on the learned potential PET-MAD-S 1.6, 5 runs (102 atoms): 5,350 to 8,673 s each on 4 vCPUs (AMD EPYC).", "r²SCAN+rVV10 relaxation in VASP, 6 runs (102 atoms): 270 to 1,418 s each on 16 vCPUs (AMD EPYC, Intel Xeon).", "r²SCAN response to a field in VASP, 4 runs (102 atoms): 1,248 to 1,369 s each on 16 vCPUs (AMD EPYC, Intel Xeon).", "r²SCAN+rVV10 force constants in VASP, 4 runs (102 atoms): 494 to 655 s each on 16 vCPUs (Intel Xeon).", "r²SCAN+rVV10 elastic constants in VASP, 6 runs (102 atoms): 856 to 2,097 s each on 16 vCPUs (AMD EPYC, Intel Xeon).", "HSE06 levels in VASP, 4 runs (102 atoms): 267 to 304 s each on 16 vCPUs (AMD EPYC, Intel Xeon).", "r²SCAN optical spectrum in VASP, 4 runs (102 atoms): 650 to 1,498 s each on 16 vCPUs (AMD EPYC).", "melt and quench on the learned potential PET-MAD-S 1.6 (with VASP's single points, to correct its pressure) (102 atoms): 8,596 s on 4 vCPUs (AMD EPYC)."]}